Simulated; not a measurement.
{"formula": "C12H8S4", "space_group": "P-1", "property": "electric field gradients and quadrupole couplings", "method": {"name": "r²SCAN+rVV10", "program": "dft", "known_error": "In our tests on 74 crystals, 83 quadrupole couplings of various elements lay typically 10% from the measured ones, and within 25% four times in five, though small ones can be far off."}, "notes": ["The gradients are for atoms at rest. Vzz is the tensor's principal value of largest size. A coupling is the size of eQVzz/h, for the isotope's tabulated quadrupole moment Q (Stone, IAEA, INDC(NDS)-0833, 2021). A site's number counts its element's sites in the structure's order.", "Our tests had no ²H. Where water or a CH₃, NH₃ or NH₄ group turns, a measured coupling is an average, and can be far smaller.", "The remaining notes are on the crystal's structure and ground state.", "In a crystal of molecules, the gap in r²SCAN+rVV10 was typically 35 to 45% narrower than by G₀W₀ in our tests."], "values": {"sites": {"C1": {"Vzz_1e21_V_per_m2": 3.28, "asymmetry": 0.05}, "C2": {"Vzz_1e21_V_per_m2": 3.15, "asymmetry": 0.2}, "C3": {"Vzz_1e21_V_per_m2": 3.34, "asymmetry": 0.05}, "C4": {"Vzz_1e21_V_per_m2": -2.29, "asymmetry": 0.21}, "C5": {"Vzz_1e21_V_per_m2": 2.94, "asymmetry": 0.23}, "C6": {"Vzz_1e21_V_per_m2": -2.3, "asymmetry": 0.29}, "H1": {"Vzz_1e21_V_per_m2": 2.83, "asymmetry": 0.06, "isotope": "2H", "quadrupole_coupling_size_MHz": 0.195, "highest_NQR_line_MHz": 0.15}, "H2": {"Vzz_1e21_V_per_m2": 2.83, "asymmetry": 0.06, "isotope": "2H", "quadrupole_coupling_size_MHz": 0.195, "highest_NQR_line_MHz": 0.149}, "H3": {"Vzz_1e21_V_per_m2": 2.84, "asymmetry": 0.05, "isotope": "2H", "quadrupole_coupling_size_MHz": 0.196, "highest_NQR_line_MHz": 0.15}, "H4": {"Vzz_1e21_V_per_m2": 2.86, "asymmetry": 0.06, "isotope": "2H", "quadrupole_coupling_size_MHz": 0.197, "highest_NQR_line_MHz": 0.151}, "S1": {"Vzz_1e21_V_per_m2": -28.4, "asymmetry": 0.63, "Vzz_axis": "at 88° to its shortest bond (to C)", "isotope": "33S", "quadrupole_coupling_size_MHz": 47.6, "highest_NQR_line_MHz": 25.4}, "S2": {"Vzz_1e21_V_per_m2": -28.5, "asymmetry": 0.61, "Vzz_axis": "at 88° to its shortest bond (to C)", "isotope": "33S", "quadrupole_coupling_size_MHz": 47.8, "highest_NQR_line_MHz": 25.4}}}, "structure": {"cell": {"a": 6.984, "b": 7.218, "c": 7.171, "alpha": 113.6, "beta": 95.82, "gamma": 116.98}, "sites": [["C", "2i", 0.0437, 0.1347, 0.3277], ["C", "2i", 0.0969, 0.3129, 0.5354], ["C", "2i", 0.1967, 0.065, 0.282], ["C", "2i", 0.3021, 0.4222, 0.6993], ["C", "2i", 0.3997, 0.1696, 0.4447], ["C", "2i", 0.4541, 0.3468, 0.6548], ["H", "2i", 0.0211, 0.6315, 0.4257], ["H", "2i", 0.1183, 0.9521, 0.7972], ["H", "2i", 0.1569, 0.9258, 0.1209], ["H", "2i", 0.5183, 0.1135, 0.4101], ["S", "2i", 0.28, 0.5261, 0.1513], ["S", "2i", 0.3668, 0.6675, 0.9499]], "relaxed_in": "r²SCAN+rVV10", "starting_structure": "a measured one from the Crystallography Open Database"}, "ground_state": {"method": "r²SCAN+rVV10", "program": "dft", "energy_above_hull_meV_per_atom": 177, "magnetic_order": "none"}, "notes_on_the_results": {"notes": ["By Löwdin's projections, S1's p orbital along the axis of Vzz holds 1.88 electrons, and the two across it 1.12 each on average; S2's p orbital along the axis of Vzz holds 1.88 electrons, and the two across it 1.13 each on average. These counts move charge from anions to cations, so they compare only between sites with like neighbours, and to about 0.03 electron. In our tests such counts followed large changes of a gradient, but not always those of about 10%."]}, "run_times": {"this_property": ["r²SCAN+rVV10 single point with electric field gradients (24 atoms, 150 k-points): 12 s on 16 vCPUs (AMD EPYC).", "r²SCAN+rVV10 single point (24 atoms, 150 k-points): 15 s on 16 vCPUs (AMD EPYC).", "Together these used 7.2 vCPU-minutes."]}}